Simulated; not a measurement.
{"formula": "PbO", "space_group": "Imm2", "property": "Bader charges", "method": {"name": "r²SCAN+rVV10, with Bader's analysis of the density", "program": "our DFT code", "known_error": "In our tests on over 100 crystals, our DFT code's and VASP's mean charges of an element differed by 0.01 e in the median, and by about 0.3 e at most, in perchlorates, where our DFT code's match a calculation with all the electrons."}, "notes": ["A Bader charge is not an oxidation state: in a salt it's usually smaller, and in an alloy it also counts how the atoms share the space.", "Our own script averages the atoms' charges, and gives any maximum of the density on a bond between two like atoms of a non-metal or metalloid to those atoms.", "The values leave out spin–orbit coupling.", "The remaining notes are on the crystal's structure and ground state.", "The gap in r²SCAN+rVV10 is typically 20 to 30% too narrow, by our tests."], "caution": "The crystal's structure or ground state is in some doubt; see the notes after the results.", "structure": {"cell": {"a": 3.546, "b": 13.837, "c": 4.684}, "sites": [["Pb", "2a", 0, 0, 0], ["Pb", "4d", 0, 0.3434, -0.0018], ["O", "2b", 0, 0.5, 0.2117], ["O", "4d", 0, 0.1674, 0.8023]], "relaxed_in": "r²SCAN+rVV10", "starting_structure": "a calculated one from the Alexandria database"}, "values": {"mean_charges_e": {"Pb": 1.22, "O": -1.22}, "mean_basin_volumes_Å3": {"Pb": 23.6, "O": 14.7}}, "ground_state": {"method": "r²SCAN+rVV10", "program": "our DFT code", "energy_above_hull_meV_per_atom": 109, "magnetic_order": "none"}, "notes_on_the_results": {"notes": ["The remaining notes are on the crystal's structure and ground state.", "The crystal lies 109 meV per atom above another structure of this formula, a measured one (COD 9012701) in space group P4/nmm."]}, "run_times": {"this_property": ["Our DFT code, r²SCAN+rVV10 single point with Bader charges (6 atoms, 384 k-points): 28 s on 4 vCPUs (Intel Xeon)."]}}